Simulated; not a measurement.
{"formula": "RbGeVSe3", "space_group": "P2_1/m", "property": "magnetic ordering temperature, exchange couplings and magnons", "method": {"name": "r²SCAN+rVV10 fit to collinear orders' energies, with a classical Monte Carlo", "program": "The DFT code and UppASD 6.0.2", "known_error": "On insulators in our tests, it came within a quarter of the measured ordering temperature for 8 of 17, and was mostly too high."}, "notes": ["These values belong to the calculated collinear order, which may well not be the real one, and another order would have others.", "The couplings are from the energies of collinear orders, with the relaxed crystal held. 12 runs were made, in cells of up to 24 atoms. The k-meshes have 30 to 60 points.", "The Curie–Weiss temperature is much rougher than an ordering temperature, and can have the wrong sign where couplings compete.", "A coupling's neighbours are the number of such pairs that an atom of its first site has, on average.", "The model lacks the coupling between spins two steps apart along a row of neighbours that repeats every 3.80 Å. Where other fits of ours had such a coupling, it made 23 of 149 otherwise stable orders unstable, so a spiral isn't ruled out for the crystal.", "With the same couplings, quantum spins S would have mean-field and Curie–Weiss temperatures (S + 1)/S times as large as these classical ones.", "The remaining notes are on the crystal's structure and ground state.", "r²SCAN+rVV10 can choose the wrong magnetic order, or give one to a crystal that really has none."], "caution": "Some of these results are doubtful; see the notes after them.", "structure": {"cell": {"a": 8.551, "b": 3.8, "c": 10.493, "beta": 113.11}, "sites": [["Rb", "2e", 0.058, 0.25, 0.2695], ["Ge", "2e", 0.428, 0.25, 0.558], ["V", "2e", 0.5248, 0.25, 0.1324], ["Se", "2e", 0.2947, 0.25, 0.9031], ["Se", "2e", 0.6371, 0.25, 0.7933], ["Se", "2e", 0.749, 0.25, 0.4016]], "relaxed_in": "r²SCAN+rVV10", "starting_structure": "a calculated one from the Open Quantum Materials Database"}, "values": {"curie_temperature_K": null, "mean_field_temperature_K": 883, "curie_weiss_temperature_K": 883, "model_keeps_the_order": true, "magnon_bandwidth_meV": 395, "mean_spins_with_what_they_induce_μB": {"V": 2.0}, "chief_couplings": [{"pair": "V–V", "distance_Å": 3.25, "neighbours": 2, "J_meV": 98.8}, {"pair": "V–V", "distance_Å": 3.8, "neighbours": 2, "J_meV": 15.4}]}, "ground_state": {"method": "r²SCAN+rVV10", "program": "dft", "energy_above_hull_meV_per_atom": 31, "magnetic_order": "ferromagnetic", "kind_of_order_is_decided_in_this_method": false}, "notes_on_the_results": {"notes": ["They are fitted to E = −Σ J e·e over pairs of unit vectors, so a positive J favours parallel spins. There are 4 couplings, out to 8.5 Å, which take in those of longer bonds. Of the couplings, 2 are too small to tell from none, and taken as none. The fit has no separate term for one bond within that reach, at 6.28 Å, so its coupling is either missing or taken in by others. The fit misses the energies by 1.2 meV per spin, where those energies span 200 meV per spin.", "All of one atom's couplings add up to: V +228 meV.", "In the model this order is stable against every small turn, so no spiral, canting or other order lies lower.", "In a classical Monte Carlo (UppASD) it orders at 28 K, against 883 K in mean field. Its couplings of over a twentieth of the strongest join the spins only into chains. The Monte Carlo's figure then rests on what little holds the order together, and on the shape of the sample that was simulated, so it isn't given as a value. Whether and where the real crystal orders would also depend on quantum fluctuations and on the anisotropy, which is left out.", "The magnons are from linear spin-wave theory without anisotropy, and some spins twist almost freely, at least in one direction, so no stiffness is given for the long waves.", "The remaining notes are on the crystal's structure and ground state.", "The magnetic order is undecided, since the lowest states are too close to rank with confidence.", "Calculated moments can open a gap as narrow as this crystal's in one that is really a metal, as r²SCAN's do in TaSe₂, though a real gap may also be wider."]}, "run_times": {"this_property": ["r²SCAN+rVV10 single point, 12 runs (spin-polarised): from 6 s (24 atoms, 30 k-points) to 30 s (24 atoms, 36 k-points) on 16 vCPUs, summing to 3.7 min.", "UppASD, classical Heisenberg Monte Carlo temperature scan with the model's ground state and spin waves (2 spins and 4 couplings per cell, supercells of some thousands of spins): 23 s on 16 vCPUs (AMD EPYC).", "Together these used 65 vCPU-minutes."]}}